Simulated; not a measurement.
{"formula": "TlCr5S8", "space_group": "C2/m", "property": "phonon spectrum", "method": {"name": "harmonic phonons by finite displacements in r²SCAN", "program": "Our DFT code for the forces and phonopy 4.13 for the interpolation, with our own scripts for the force constants and sums", "known_error": "In our tests of r²SCAN, 11 of 136 crystals with a measured structure had an imaginary mode, and in 7 crystals whose lowest mode was at 20i to 73i cm⁻¹, VASP's lay within 9 cm⁻¹ of it."}, "notes": ["The force constants are from frozen waves at 6 distinct wavevectors, on a superlattice that is at least 6 Å across.", "The LO–TO splitting is from Born charges and ε∞ found by perturbation theory in our DFT code with PBEsol+U, on the crystal as relaxed in PBEsol+U, with a U of 2.8 eV on Cr, so the longitudinal modes and the highest frequency are less sure than the rest.", "The optical frequencies at Γ are without the shift of the longitudinal modes.", "The zone's boundary is listed only where a wave doubles the cell.", "The dispersion's lines are in the reciprocal axes of the conventional cell, and run from Γ up to the wave that doubles the primitive cell. A point with * is interpolated, which is least sure for the lowest branches, and can make a real mode imaginary. At ζ = 0 the longitudinal modes have their shift for that direction. On a superlattice under 10 Å across, a low mode with * can be off by half or more, as one was in our test of HfVGe.", "A negative frequency is an imaginary one.", "Wavevectors q are in the reciprocal axes of the conventional cell.", "The vibrations are calculated without spin–orbit coupling, which can shift them with such heavy atoms.", "The remaining notes are on the crystal's structure and ground state.", "r²SCAN can choose the wrong magnetic order, or give one to a crystal that really has none."], "caution": "Some of these results are doubtful; see the notes after them.", "structure": {"cell": {"a": 17.769, "b": 3.48, "c": 8.686, "beta": 104.87}, "sites": [["Tl", "2a", 0, 0, 0], ["Cr", "2d", 0, 0.5, 0.5], ["Cr", "4i", 0.1573, 0, 0.4794], ["Cr", "4i", 0.2051, 0, 0.8326], ["S", "4i", 0.0745, 0, 0.6547], ["S", "4i", 0.2615, 0, 0.3448], ["S", "4i", 0.3292, 0, 0.0138], ["S", "4i", 0.4142, 0, 0.6737]], "relaxed_in": "r²SCAN", "starting_structure": "a calculated one from the Materials Project"}, "values": {"has_imaginary_modes": true, "most_imaginary_frequency_cm-1": -21, "most_imaginary_at": "q = (1/2, 1/2, 1/2)", "highest_frequency_cm-1": 388, "optical_frequencies_at_gamma_cm-1": [15, 25, 40, 100, 105, 121, 122, 130, 147, 148, 156, 173, 177, 189, 228, 252, 255, 259, 265, 280, 280, 297, 297, 301, 304, 306, 306, 308, 310, 322, 328, 332, 333, 348, 349, 353, 357, 377, 378], "highest_longitudinal_frequency_at_gamma_cm-1": 384, "frequencies_at_zone_boundary_cm-1": {"q = (1/2, 1/2, 1/2)": [-21, 13, 62, 130, 143, 144, 154, 159, 161, 169, 174, 175, 178, 197, 197, 223, 224, 237, 238, 248, 263, 275, 278, 293, 294, 300, 302, 305, 306, 308, 312, 319, 322, 322, 324, 332, 333, 335, 341, 342, 344, 358], "q = (1/2, 1/2, 0)": [-21, 13, 63, 130, 145, 145, 154, 155, 163, 169, 171, 175, 179, 200, 201, 222, 224, 235, 236, 249, 260, 276, 281, 291, 297, 299, 300, 302, 306, 310, 312, 318, 318, 321, 325, 326, 332, 336, 340, 344, 351, 359], "q = (1, 0, 0)": [13, 28, 34, 48, 60, 77, 91, 96, 113, 120, 133, 138, 141, 156, 161, 178, 183, 239, 251, 252, 258, 270, 274, 278, 296, 298, 300, 305, 308, 308, 311, 322, 324, 332, 334, 337, 347, 351, 353, 357, 383, 384], "q = (0, 0, 1/2)": [13, 20, 39, 44, 53, 79, 91, 98, 102, 127, 129, 138, 142, 159, 163, 180, 194, 230, 246, 253, 259, 277, 278, 279, 298, 299, 300, 303, 306, 309, 310, 312, 320, 335, 335, 342, 347, 348, 356, 360, 374, 388], "q = (1, 0, 1/2)": [13, 24, 36, 43, 56, 88, 92, 99, 105, 107, 108, 139, 157, 161, 176, 179, 195, 224, 251, 255, 259, 262, 275, 280, 296, 297, 298, 304, 308, 308, 312, 319, 328, 330, 337, 343, 348, 354, 354, 356, 375, 375]}, "dispersion_cm-1": {"(ζ, 0, 0)": {"ζ = 0": [0, 0, 0, 15, 34, 42, 102, 105, 121, 122, 130, 147, 148, 156, 173, 177, 189, 228, 252, 257, 259, 265, 280, 280, 297, 297, 301, 304, 306, 306, 310, 310, 323, 328, 333, 333, 348, 353, 356, 367, 377, 381], "ζ = 1/2*": [12, 23, 30, 36, 42, 59, 95, 96, 119, 125, 135, 140, 146, 156, 164, 181, 183, 233, 252, 254, 258, 268, 277, 279, 295, 300, 301, 304, 305, 308, 310, 320, 322, 329, 334, 335, 348, 351, 355, 364, 379, 383], "ζ = 1": [13, 28, 34, 48, 60, 77, 91, 96, 113, 120, 133, 138, 141, 156, 161, 178, 183, 239, 251, 252, 258, 270, 274, 278, 296, 298, 300, 305, 308, 308, 311, 322, 324, 332, 334, 337, 347, 351, 353, 357, 383, 384]}, "(0, ζ, 0)": {"ζ = 0": [0, 0, 0, 23, 25, 40, 100, 105, 121, 122, 131, 147, 148, 156, 173, 177, 189, 228, 255, 258, 259, 265, 280, 280, 297, 297, 301, 305, 306, 306, 308, 322, 324, 328, 332, 333, 349, 353, 357, 362, 377, 378], "ζ = 1/2*": [-21, 13, 63, 130, 144, 147, 154, 155, 162, 167, 174, 175, 179, 200, 201, 222, 224, 235, 236, 249, 260, 275, 285, 291, 298, 298, 301, 302, 303, 308, 314, 318, 319, 321, 324, 327, 334, 335, 339, 346, 350, 359], "ζ = 1": [13, 28, 34, 48, 60, 77, 91, 96, 113, 120, 133, 138, 141, 156, 161, 178, 183, 239, 251, 252, 258, 270, 274, 278, 296, 298, 300, 305, 308, 308, 311, 322, 324, 332, 334, 337, 347, 351, 353, 357, 383, 384]}, "(0, 0, ζ)": {"ζ = 0": [0, 0, 0, 15, 25, 49, 100, 105, 121, 122, 130, 148, 149, 156, 173, 180, 189, 228, 252, 259, 260, 265, 280, 280, 297, 298, 301, 304, 306, 306, 308, 310, 324, 328, 333, 343, 348, 351, 353, 357, 377, 383], "ζ = 1/4*": [13, 18, 33, 33, 38, 60, 93, 99, 118, 124, 130, 142, 146, 158, 171, 179, 190, 229, 251, 252, 259, 273, 280, 280, 299, 299, 299, 304, 305, 307, 309, 311, 323, 330, 336, 341, 348, 351, 352, 358, 376, 386], "ζ = 1/2": [13, 20, 39, 44, 53, 79, 91, 98, 102, 127, 129, 138, 142, 159, 163, 180, 194, 230, 246, 253, 259, 277, 278, 279, 298, 299, 300, 303, 306, 309, 310, 312, 320, 335, 335, 342, 347, 348, 356, 360, 374, 388]}}, "density_of_states": {"bin_width_cm-1": 20, "percent_of_modes": [2, 3, 2, 2, 2, 3, 5, 7, 7, 5, 2, 5, 4, 6, 7, 14, 13, 7, 3, 0], "percent_imaginary": 1.2}, "mean_frequency_cm-1": null, "zero_point_energy_meV_per_atom": null, "vibrational_entropy_J_per_K_mol_atoms": null, "isochoric_heat_capacity_J_per_K_mol_atoms": null}, "ground_state": {"method": "r²SCAN", "program": "our DFT code", "energy_above_hull_meV_per_atom": 0, "magnetic_order": "antiferromagnetic"}, "notes_on_the_results": {"notes": ["There are imaginary modes at 2 of the 6 wavevectors that were calculated. The lowest calculated mode is 21i cm⁻¹ at q = (1/2, 1/2, 1/2). It has 100% of its kinetic energy on Tl, and moves the atoms mostly along a. Tl moves furthest. So the crystal would probably distort at 0 K, unless zero-point motion prevents it. Heat can make such a structure stable, which harmonic phonons can't show.", "The sums over the modes don't count as values, since they need every mode to be real. With every imaginary mode, which is 1.2% of all, taken as a real one of the same size, the sums over the zone give a mean frequency of 235 cm⁻¹, a zero-point energy of 43.7 meV per atom, and at 298 K an entropy of 27.6 and a heat capacity of 22.1 J/(K·mol of atoms).", "The forces are those of its calculated antiferromagnetic order at 0 K.", "The remaining notes are on the crystal's structure and ground state.", "Against the structure on which the magnetic orders were first compared, the lowest one's relaxation strains the crystal by up to 1.4% and shifts atoms by up to 0.09 Å.", "Without a U, the gap in r²SCAN of a compound with moments on an open d shell can be several times too narrow."]}, "run_times": {"this_property": ["Our DFT code, r²SCAN single point, 122 runs (spin-polarised): from 46 s to 77 s (both of those: 28 atoms, 56 k-points) on 16 vCPUs, summing to 2.0 h.", "Our DFT code, PBEsol+U single point, 2 runs (28 atoms, spin-polarised): 11 s (40 k-points) and 22 s (96 k-points) on 16 vCPUs (AMD EPYC).", "Our DFT code, PBEsol+U relaxation, 2 runs (28 atoms, spin-polarised): 25 s (54 k-points, 7 steps) and 28 s (96 k-points, 2 steps) on 16 vCPUs (AMD EPYC).", "Our DFT code, PBEsol+U single point with band energies, 3 runs (28 atoms, 96 k-points, spin-polarised): from 38 s (bands at 15 k-points) to 64 s (bands at 99 k-points) on 16 vCPUs (AMD EPYC), summing to 2.4 min.", "Our DFT code, PBEsol+U DFPT permittivity and Born charges with their ground state (28 atoms, 54 k-points, further k-points of its own for the field's response, spin-polarised): 1.8 min on 16 vCPUs (AMD EPYC).", "phonopy, phonon spectrum and thermal properties from given force constants (14 atoms): 7 s on 4 vCPUs (AMD EPYC).", "phonopy, phonon density of states from given force constants (14 atoms): 4 s on 4 vCPUs (AMD EPYC).", "phonopy, phonon dispersion from given force constants (14 atoms): 2 s on 4 vCPUs (AMD EPYC).", "Together these used 33 vCPU-hours."]}}